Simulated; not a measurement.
{"formula": "Rb2PdF5", "space_group": "P4/mmm", "property": "relaxed structure and formation energy", "method": {"name": "r²SCAN", "program": "dft", "known_error": "On oxides and halides in our tests, it missed measured formation enthalpies by 0.07 eV per atom and volumes by 1% on average. Its competing phases and elements may have used any of our builds. Put on one zero, their energies agreed within 0.13 meV per atom in nine of ten, but about one magnetic run in fifty ended in another state."}, "notes": ["A learned potential took the relaxation's first steps, and DFT finished it. No distortion of lower symmetry was looked for, except any that an order of spins or orbitals brings, so the crystal may be unstable against one.", "The hull is built from a list of measured and predicted phases of these elements, in the same method. Most of those were relaxed by a learned potential and then loosely by DFT, which in a few left the potential's cell as it was.", "In our tests the cohesive energies of 22 transition metals missed by 0.4 eV per atom on average, and a compound carries its elements' errors in proportion.", "A label such as F1 counts that element's sites, in the structure's order.", "The formation energy is relative to bcc Rb, fcc Pd (ferromagnetic in r²SCAN, unlike the real metal; the moments lower that metal by about 10 meV per Pd atom) and F₂ molecules.", "Our list of phases has no other structure of this formula, so none was compared.", "Its gap is called direct or indirect in the zone of the magnetic cell, which is twice as large as the crystal's primitive cell and folds its bands.", "r²SCAN can choose the wrong magnetic order, or give one to a crystal that really has none."], "caution": "Some of these results are doubtful; see the notes after them.", "values": {"formation_energy_eV_per_atom": -2.354, "energy_above_hull_meV_per_atom": 2, "cohesive_energy_eV_per_atom": 3.6, "band_gap_eV": 1.17, "gap_is_direct": true, "least_direct_gap_eV": 1.17, "density_g_per_cm3": 4.0, "volume_Å3_per_atom": 19.32, "magnetic_order": "antiferromagnetic", "kind_of_order_is_decided_in_this_method": true, "net_moment_μB_per_formula_unit": 0.0, "dimensions_of_bonding": 3, "is_polar": false, "nearest_neighbours_Å": {"Pd–F": 1.96, "Rb–F": 3.01}, "neighbours": {"Rb": "10 F (8 at 3.01 and 2 at 3.02 Å)", "Pd": "6 F (4 at 1.96 and 2 at 2.12 Å) [PdF₆ octahedron]", "F1": "2 Pd at 2.12 Å (180° apart) and 4 Rb at 3.02 Å", "F2": "1 Pd at 1.96 Å and 4 Rb at 3.01 Å"}, "shortest_distances_of_other_pairs_Å": {"Rb–Pd": 3.69}, "lowest_mixture_of_other_formulas": [{"formula": "Rb2PdF6", "space_group": "Fm-3m", "share_of_atoms": 0.562, "formation_energy_eV_per_atom": -2.34, "structure_is_from": "the Materials Project"}, {"formula": "Rb2PdF4", "space_group": "P4/mmm", "share_of_atoms": 0.438, "formation_energy_eV_per_atom": -2.378, "structure_is_from": "OQMD"}], "energy_above_that_mixture_meV_per_atom": 2}, "structure": {"cell": {"a": 6.042, "c": 4.233}, "sites": [["Rb", "2e", 0, 0.5, 0.5], ["Pd", "1a", 0, 0, 0], ["F", "1b", 0, 0, 0.5], ["F", "4j", 0.2294, 0.2294, 0]], "relaxed_in": "r²SCAN", "before_relaxation": {"source": "a calculated one from the Alexandria database", "space_group": "P4/mmm", "cell": {"a": 6.178, "c": 4.285}, "sites": [["Rb", "2e", 0, 0.5, 0.5], ["Pd", "1a", 0, 0, 0], ["F", "1b", 0, 0, 0.5], ["F", "4j", 0.2281, 0.2281, 0]]}}, "notes_on_the_results": {"notes": ["Through its 6 F, Pd shares corners with 2 Pd (Pd–F–Pd 180°). That count leaves out Rb.", "The relaxed crystal is itself among the listed phases, one from Alexandria.", "Without a U, the gap in r²SCAN of a compound with moments on an open d shell can be several times too narrow."]}, "run_times": {"relaxation_and_ground_state": ["The learned potential PET-MAD, first guess at the structure, which DFT may not use (8 atoms): 11 s on 4 vCPUs (AMD EPYC).", "r²SCAN single point, 13 runs: from 7 s (8 atoms, 175 k-points, light settings) to 24 s (16 atoms, 5×5×5 k-mesh, spin-polarised) on 4 vCPUs (Intel Xeon), summing to 2.9 min.", "r²SCAN relaxation, 2 runs (8 atoms): 17 s (250 k-points, 6 steps) and 17 s (216 k-points, 5 steps) on 4 vCPUs (Intel Xeon).", "r²SCAN relaxation, 2 runs (spin-polarised, 5 steps): 10 s (8 atoms, 216 k-points) and 14 s (16 atoms, 5×5×5 k-mesh) on 16 vCPUs (Intel Xeon).", "r²SCAN single point (16 atoms, 5×5×5 k-mesh, spin-polarised): 36 s on 16 vCPUs (Intel Xeon).", "r²SCAN relaxation (16 atoms, 5×5×5 k-mesh, spin-polarised, 4 steps): 76 s on 16 vCPUs (Intel Xeon).", "r²SCAN single point with band energies, 2 runs (16 atoms, 5×5×5 k-mesh, spin-polarised): 11 s (bands at 32 k-points) and 28 s (bands at 38 k-points) on 16 vCPUs (Intel Xeon).", "Together these used 61 vCPU-minutes."]}}